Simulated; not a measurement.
{"formula": "MnFeGa", "space_group": "Pnma", "property": "plasma frequency and Fermi velocity", "method": {"name": "r²SCAN", "program": "The DFT code and BoltzTraP2 26.3.1", "known_error": "In our tests on 28 metals, its plasma frequencies missed the measured ones by 13% in the median and were mostly too high, most of all in the magnets Fe and FeSn, at 1.7 and 2.6 times the measured."}, "notes": ["BoltzTraP2 interpolated the bands from 371 irreducible k-points. The sums over the Fermi surface are at 300 K, without spin–orbit coupling. The plasma frequency is Drude's, unscreened. All electrons are taken to have one mean free path λ, which isn't calculated. Correlations that make electrons heavier are left out.", "These are the figures of the magnetic order that is given, and can change much with that order.", "The remaining notes are on the crystal's structure and ground state.", "r²SCAN puts the magnetic metals Cr, Fe and Co too low in energy beside many of their compounds, so one that has been made can seem unstable, most of all where that element is among its competing phases.", "r²SCAN can give a metal moments that are too large, or that the real one lacks, and can choose the wrong order.", "r²SCAN's large moments on Mn made several metals' volumes over 5% too large in our tests."], "caution": "The crystal's structure or ground state is in some doubt; see the notes after the results.", "structure": {"cell": {"a": 5.172, "b": 4.162, "c": 7.314}, "sites": [["Mn", "4c", 0.0086, 0.25, 0.2395], ["Fe", "4c", 0.2076, 0.25, 0.9153], ["Ga", "4c", 0.22, 0.25, 0.5833]], "relaxed_in": "r²SCAN", "starting_structure": "a calculated one from the Alexandria database"}, "values": {"plasma_frequency_eV": 3.15, "rms_fermi_velocity_1e5_m_per_s": 3.18, "resistivity_times_mean_free_path_1e-16_ohm_m2": 16.9, "lowest_plasma_frequency_eV": 2.17, "highest_plasma_frequency_eV": 4.45, "resistivity_times_mean_free_path_along_best_axis_1e-16_ohm_m2": 8.73, "resistivity_times_mean_free_path_along_worst_axis_1e-16_ohm_m2": 34.0}, "ground_state": {"method": "r²SCAN", "program": "dft", "energy_above_hull_meV_per_atom": 68, "magnetic_order": "antiferromagnetic"}, "notes_on_the_results": {"notes": ["The plasma frequency is 4.45 eV along b, 2.30 along c and 2.17 along a, with a root mean square of 3.15. On their own k-mesh, these sums have 0.49 states per eV and atom at the Fermi level.", "The resistivity times λ is 8.73 × 10⁻¹⁶ Ω m² along b, 30.1 along c and 34.0 along a, with a harmonic mean of 16.9.", "The remaining notes are on the crystal's structure and ground state.", "Another structure of this formula, one from OQMD in space group Pnma too but with its atoms arranged differently, lies 55 meV per atom below the crystal."]}, "run_times": {"this_property": ["r²SCAN single point with band energies, 3 runs (12 atoms, 560 k-points, spin-polarised): from 55 s (bands at 140 k-points) to 73 s (bands at 371 k-points) on 16 vCPUs (Intel Xeon), summing to 3.2 min.", "BoltzTraP2, band interpolation and Boltzmann transport, 2 runs (12 atoms, 14 bands): 4 s (140 irreducible k-points) and 6 s (371 irreducible k-points) on 4 vCPUs (AMD EPYC).", "Together these used 53 vCPU-minutes."]}}